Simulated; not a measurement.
{"formula": "KTl2CeBr6", "space_group": "P2_1/c", "property": "electric field gradients and quadrupole couplings", "method": {"name": "r²SCAN+U (U = 1 eV on Ce)", "program": "dft", "known_error": "In our tests on 74 crystals, none a known magnet or with a U, 83 quadrupole couplings lay typically 10% from the measured ones, but small ones can be far off, and in four salts with nearly degenerate d orbitals Fe's Mössbauer splittings were mostly 1.6 to 3 times too large."}, "notes": ["The gradients are for atoms at rest. Vzz is the tensor's principal value of largest size. A coupling is the size of eQVzz/h, for the isotope's tabulated quadrupole moment Q (Stone, IAEA, INDC(NDS)-0833, 2021). A site's number counts its element's sites in the structure's order.", "Spin–orbit coupling is left out, which can move the gradients at and beside Tl and Ce. In our tests it moved some heavy elements' by next to nothing, and Bi's in Bi₂Se₃ by over half.", "We haven't compared a gradient at Tl with measurement, so the known error doesn't cover it.", "The gradients are those of the magnetic state, whose order, uneven filling of the orbitals or slight distortion can give a site a gradient or an asymmetry that the structure's symmetry forbids. Where it makes a site's atoms differ, the largest is given. An NQR line leaves out the hyperfine field of that order, which would split it.", "The remaining notes are on the crystal's structure and ground state.", "In our tests on UO₂, CeO₂ and CeF₃, the gap in r²SCAN+U was about 1 to 3 eV too narrow (against the measured gaps in Chen and Kaltsoyannis, J. Phys. Chem. C 126, 11426, 2022; Lukens et al., Chemical Science, 2023; and Itoh et al., Journal of Luminescence, 2009).", "r²SCAN+U can choose the wrong magnetic order, or give one to a crystal that really has none."], "caution": "Some of these results are doubtful; see the notes after them.", "structure": {"cell": {"a": 7.736, "b": 8.617, "c": 13.235, "beta": 121.77}, "sites": [["K", "2a", 0, 0, 0], ["Tl", "4e", 0.2005, 0.0859, 0.7348], ["Ce", "2d", 0.5, 0, 0.5], ["Br", "4e", 0.1366, 0.1691, 0.4506], ["Br", "4e", 0.2595, 0.7142, 0.4201], ["Br", "4e", 0.4063, 0.0627, 0.2593]], "relaxed_in": "r²SCAN+U (U = 1 eV on Ce)", "starting_structure": "a calculated one from the Alexandria database"}, "values": {"sites": {"K": {"Vzz_1e21_V_per_m2": 0.71, "asymmetry": 0.66, "isotope": "39K", "quadrupole_coupling_size_MHz": 1.04, "highest_NQR_line_MHz": 0.556}, "Tl": {"Vzz_1e21_V_per_m2": 5.68, "asymmetry": 0.38}, "Ce": {"Vzz_1e21_V_per_m2": null}, "Br1": {"Vzz_1e21_V_per_m2": 2.95, "asymmetry": 0.18, "Vzz_axis": "towards a neighbouring Ce", "isotope": "79Br", "quadrupole_coupling_size_MHz": 22.0, "highest_NQR_line_MHz": 11.1}, "Br2": {"Vzz_1e21_V_per_m2": 7.01, "asymmetry": 0.69, "Vzz_axis": "towards a neighbouring Ce", "isotope": "79Br", "quadrupole_coupling_size_MHz": 52.3, "highest_NQR_line_MHz": 28.1}, "Br3": {"Vzz_1e21_V_per_m2": -6.44, "asymmetry": 0.21, "Vzz_axis": "at 86° to its shortest bond (to Ce)", "isotope": "79Br", "quadrupole_coupling_size_MHz": 48.1, "highest_NQR_line_MHz": 24.2}}}, "ground_state": {"method": "r²SCAN+U", "program": "dft", "energy_above_hull_meV_per_atom": 22, "magnetic_order": "ferromagnetic", "kind_of_order_is_decided_in_this_method": false}, "notes_on_the_results": {"notes": ["In 10²¹ V/m², Vzz comes out as −0.76 (asymmetry 0.83) at Ce. That isn't given as a value, since the f shell may be partly filled, and this calculation can't be relied on for which of its orbitals are filled.", "By Löwdin's projections, Br1's p orbital along the axis of Vzz holds 1.80 electrons, and the two across it 1.83 each on average; Br2's p orbital along the axis of Vzz holds 1.77 electrons, and the two across it 1.86 each on average; Br3's p orbital along the axis of Vzz holds 1.88 electrons, and the two across it 1.79 each on average. These counts move charge from anions to cations, so they compare only between sites with like neighbours, and to about 0.03 electron. In our tests an imbalance of under 0.2 electron followed the gradient poorly.", "Where the asymmetry is near 1, Vzz's sign and axis say little.", "The remaining notes are on the crystal's structure and ground state.", "The magnetic order is undecided, since the lowest states are too close to rank with confidence. The spins lie 7.7 Å or more apart and hardly couple, so they would be paramagnetic at all but the lowest temperatures.", "The electrons with a U may settle in several states, and this is the lowest that a search found in this cell."]}, "run_times": {"this_property": ["r²SCAN+U single point with electric field gradients (20 atoms, 60 k-points, spin-polarised): 2.0 min on 16 vCPUs (Intel Xeon).", "r²SCAN+U single point (20 atoms, 60 k-points, spin-polarised): 2.3 min on 16 vCPUs (Intel Xeon).", "Together these used 69 vCPU-minutes."]}}